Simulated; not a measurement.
{"formula": "Fe2IrPt2", "space_group": "Immm", "property": "altermagnetism and spin splitting", "method": {"name": "r²SCAN", "program": "dft", "known_error": "Its classing of a given order agreed with a second analysis for all 137 antiferromagnets in our tests, so it is as sure as the calculated order and structure."}, "notes": ["In the calculated order, spins are opposed in all of the Fe–Fe pairs at 2.76 Å and in none at 2.79 Å. The real crystal's pattern can be another.", "The values leave out spin–orbit coupling.", "The remaining notes are on the crystal's structure and ground state.", "r²SCAN puts the magnetic metals Cr, Fe and Co too low in energy beside many of their compounds, so one that has been made can seem unstable, most of all where that element is among its competing phases.", "r²SCAN can give a metal moments that are too large, or that the real one lacks, and can choose the wrong order."], "values": {"is_altermagnet": false, "largest_spin_moment_within_a_sphere_μB": 3.33}, "structure": {"cell": {"a": 2.786, "b": 3.558, "c": 14.169}, "sites": [["Fe", "4i", 0, 0, 0.4027], ["Ir", "2a", 0, 0, 0], ["Pt", "4i", 0, 0, 0.1918]], "relaxed_in": "r²SCAN", "starting_structure": "a calculated one from the Alexandria database"}, "ground_state": {"method": "r²SCAN", "program": "dft", "energy_above_hull_meV_per_atom": 56, "magnetic_order": "antiferromagnetic"}, "notes_on_the_results": {"notes": ["It isn't an altermagnet, since a translation takes one spin's atoms to the other's, which makes the two spins' bands the same at every k-point. None of the orders that were searched is one."]}}